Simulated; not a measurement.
{"formula": "Y7PdS5", "space_group": "Cmcm", "property": "Bader charges", "method": {"name": "r²SCAN, with Bader's analysis of the density", "program": "our DFT code", "known_error": "In our tests on over 100 crystals, our DFT code's and VASP's mean charges of an element differed by 0.01 e in the median, and by about 0.3 e at most, in perchlorates, where our DFT code's match a calculation with all the electrons."}, "notes": ["Sites are numbered by element in the order of the structure's list, and are given only where an element's atoms differ by 0.05 e or more.", "A Bader charge is not an oxidation state: in a salt it's usually smaller, and in an alloy it also counts how the atoms share the space.", "Our own script averages the atoms' charges, and gives any maximum of the density on a bond between two like atoms of a non-metal or metalloid to those atoms.", "Electrons between the atoms, as in an electride, count as an atom's unless the density has a maximum there."], "structure": {"cell": {"a": 3.863, "b": 12.893, "c": 23.598}, "sites": [["Y", "4c", 0, 0.465, 0.25], ["Y", "8f", 0, 0.09, 0.6103], ["Y", "8f", 0, 0.1905, 0.1774], ["Y", "8f", 0, 0.3623, 0.5367], ["Pd", "4c", 0, 0.8004, 0.25], ["S", "4a", 0, 0, 0], ["S", "8f", 0, 0.2754, 0.0704], ["S", "8f", 0, 0.4505, 0.6408]], "relaxed_in": "r²SCAN", "starting_structure": "a calculated one from the Alexandria database"}, "values": {"mean_charges_e": {"Y": 1.6, "Pd": -2.68, "S": -1.71}, "charges_of_unlike_sites_e": {"Y1": 1.48, "Y2": 1.68, "Y3": 1.44, "Y4": 1.75, "S1": -1.65, "S2": -1.72, "S3": -1.73}, "mean_basin_volumes_Å3": {"Y": 17.1, "Pd": 39.4, "S": 27.0}}, "ground_state": {"method": "r²SCAN", "program": "our DFT code", "energy_above_hull_meV_per_atom": 1, "magnetic_order": "none"}, "run_times": {"this_property": ["Our DFT code, r²SCAN single point with Bader charges (26 atoms, 216 k-points): 40 s on 16 vCPUs (Intel Xeon)."]}}